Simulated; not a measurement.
{"formula": "Hf3Sn2S8", "space_group": "C2/m", "property": "band gap", "method": {"name": "HSE06, without phonons or spin–orbit coupling, but for the values that name the coupling", "program": "dft", "known_error": "In our tests on 150 semiconductors to which it gave 1 to 4 eV, HSE06 missed the measured gap by 0.3 eV on average, and was up to about 1 eV too narrow in ionic ones."}, "notes": ["The change that spin–orbit coupling makes to the gap is from HSE06 made self-consistent with it.", "Coordinates of k are in the reciprocal axes of the conventional cell."], "structure": {"cell": {"a": 14.277, "b": 7.403, "c": 6.442, "beta": 108.07}, "sites": [["Hf", "2a", 0, 0, 0], ["Hf", "4h", 0, 0.2565, 0.5], ["Sn", "4i", 0.2902, 0, 0.8552], ["S", "4i", 0.1021, 0, 0.3994], ["S", "4i", 0.3886, 0, 0.5552], ["S", "8j", 0.1069, 0.2353, 0.8976]], "relaxed_in": "r²SCAN", "starting_structure": "a calculated one from the Alexandria database"}, "values": {"band_gap_eV": 1.28, "gap_type": "indirect", "valence_top_at": "zone-boundary point k = (1, 0, 0)", "conduction_bottom_at": "Γ", "least_direct_gap_eV": 1.62, "least_direct_gap_at": "zone-boundary point k = (1, 0, 0)", "band_gap_with_spin_orbit_eV": 1.27, "least_direct_gap_with_spin_orbit_eV": 1.61}, "ground_state": {"method": "r²SCAN", "program": "dft", "energy_above_hull_meV_per_atom": 64, "band_gap_eV": 0.88, "band_gap_with_spin_orbit_eV": 0.87, "magnetic_order": "none"}, "run_times": {"this_property": ["HSE06 single point with band energies (13 atoms, 48 k-points, bands at 2 k-points): 41 s on 16 vCPUs (AMD EPYC).", "HSE06 single point (13 atoms, 16 k-points): 18 s on 16 vCPUs (AMD EPYC).", "HSE06+SOC single point (13 atoms, 16 k-points): 75 s on 16 vCPUs (AMD EPYC).", "Together these used 36 vCPU-minutes."]}}